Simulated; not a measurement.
{"formula": "RbAg5F8", "space_group": "C2/m", "property": "relaxed structure and formation energy", "method": {"name": "r²SCAN", "program": "dft", "known_error": "On oxides and halides in our tests, it missed measured formation enthalpies by 0.07 eV per atom and volumes by 1% on average. Its competing phases and elements may have used any of our builds. Put on one zero, their energies agreed within 0.13 meV per atom in nine of ten, but about one magnetic run in fifty ended in another state."}, "notes": ["The hull is built from a list of measured and predicted phases of these elements, in the same method. Most of those were relaxed by a learned potential and then loosely by DFT, which in a few left the potential's cell as it was.", "In our tests the cohesive energies of 22 transition metals missed by 0.4 eV per atom on average, and a compound carries its elements' errors in proportion.", "The states at the Fermi level are averaged over about 0.1 eV.", "A label such as Ag1 counts that element's sites, in the structure's order.", "The formation energy is relative to bcc Rb, fcc Ag and F₂ molecules.", "Our list of phases has no other structure of this formula, so none was compared.", "Without a U, r²SCAN can turn an insulating oxide or halide with moments into a metal.", "r²SCAN can give a metal moments that are too large, or that the real one lacks, and can choose the wrong order."], "caution": "Some of these results are doubtful; see the notes after them.", "values": {"formation_energy_eV_per_atom": -1.465, "energy_above_hull_meV_per_atom": 59, "cohesive_energy_eV_per_atom": 3.05, "band_gap_eV": 0.0, "states_at_fermi_level_per_eV_per_atom": 0.37, "unenhanced_sommerfeld_coefficient_mJ_per_K2_per_mol_of_atoms": 0.87, "density_g_per_cm3": 6.0, "volume_Å3_per_atom": 15.35, "magnetic_order": "ferromagnetic", "kind_of_order_is_decided_in_this_method": false, "net_moment_μB_per_formula_unit": 2.0, "dimensions_of_bonding": 3, "is_polar": false, "nearest_neighbours_Å": {"Ag–F": 2.15, "Rb–F": 2.95}, "neighbours": {"Rb": "10 F (4 at 2.95, 4 at 3.04 and 2 at 3.13 Å)", "Ag1": "8 F (4 at 2.30, 2 at 2.76 and 2 at 2.85 Å) and 4 Ag at 3.06 Å [distorted AgF₈ cube]", "Ag2": "7 F (5 at 2.20 to 2.51 and 2 at 2.83 to 2.94 Å) and 2 Ag at 3.06 Å", "Ag3": "6 F (2 at 2.15, 2 at 2.42 and 2 at 2.48 Å, the nearest two 169° apart) [AgF₆ octahedron, uneven bonds, angles 79 to 108°]", "F1": "5 Ag (3 at 2.15 to 2.30 and 2 at 2.83 to 2.94 Å) and 1 Rb at 3.13 Å", "F2": "6 Ag at 2.35 to 2.76 Å", "F3": "3 Ag (1 at 2.15 and 2 at 2.42 Å) and 2 Rb at 3.04 Å", "F4": "3 Ag (2 at 2.20 and 1 at 2.85 Å, the nearest two 107° apart) and 2 Rb at 2.95 Å"}, "shortest_distances_of_other_pairs_Å": {"Rb–Rb": 3.55, "Rb–Ag": 3.65}, "lowest_mixture_of_other_formulas": [{"formula": "Ag3F4", "space_group": "I-42d", "share_of_atoms": 0.5, "formation_energy_eV_per_atom": -1.241, "structure_is_by_analogy": true}, {"formula": "RbAgF3", "space_group": "I4/mcm", "share_of_atoms": 0.357, "formation_energy_eV_per_atom": -2.067, "structure_is_from": "the Materials Project"}, {"formula": "AgF", "space_group": "P6_3/mmc", "share_of_atoms": 0.143, "formation_energy_eV_per_atom": -1.159, "structure_is_from": "our own calculations"}], "energy_above_that_mixture_meV_per_atom": 59}, "structure": {"cell": {"a": 14.942, "b": 3.555, "c": 8.613, "beta": 110.06}, "sites": [["Rb", "2a", 0, 0, 0], ["Ag", "2d", 0, 0.5, 0.5], ["Ag", "4i", 0.1503, 0, 0.4352], ["Ag", "4i", 0.1997, 0, 0.8265], ["F", "4i", 0.0514, 0, 0.6772], ["F", "4i", 0.3033, 0, 0.3757], ["F", "4i", 0.3382, 0, 0.0152], ["F", "4i", 0.3965, 0, 0.7235]], "relaxed_in": "r²SCAN", "before_relaxation": {"source": "a calculated one from the Alexandria database", "space_group": "C2/m", "cell": {"a": 16.075, "b": 3.593, "c": 8.589, "beta": 109.3}, "sites": [["Rb", "2a", 0, 0, 0], ["Ag", "2d", 0, 0.5, 0.5], ["Ag", "4i", 0.1494, 0, 0.4282], ["Ag", "4i", 0.1982, 0, 0.824], ["F", "4i", 0.0584, 0, 0.6714], ["F", "4i", 0.2977, 0, 0.3835], ["F", "4i", 0.3309, 0, 0.0068], ["F", "4i", 0.4113, 0, 0.7267]]}}, "notes_on_the_results": {"notes": ["DFT reaches this structure both by itself and after a learned potential has taken the relaxation's first steps. No distortion of lower symmetry was looked for, except any that an order of spins or orbitals brings, so the crystal may be unstable against one.", "Through its 8 F, Ag1 shares faces with 4 Ag, edges with 6 Ag, and corners with 2 Ag. Through its 7 F, Ag2 shares faces with 3 Ag, edges with 5 Ag, and corners with 6 Ag. Through its 6 F, Ag3 shares a face with 1 Ag, edges with 6 Ag, and corners with 5 Ag (Ag–F–Ag 110 to 165°). That count leaves out Rb.", "The AgF in the mixture lies 20 meV per atom below a measured form, which is in space group Fm-3m (COD 9008598).", "The magnetic order is undecided, since the lowest states are too close to rank with confidence.", "Its Fermi level lies about 0.3 eV below a gap of about 1.4 eV, with 2 holes between them for every 14 atoms."]}, "run_times": {"relaxation_and_ground_state": ["The learned potential PET-MAD, first guess at the structure, which DFT may not use (14 atoms): 13 s on 4 vCPUs (AMD EPYC).", "r²SCAN single point, 3 runs (14 atoms): from 22 s (144 k-points, light settings) to 32 s (60 k-points, spin-polarised) on 4 vCPUs (Intel Xeon), summing to 83 s.", "r²SCAN single point, 43 runs (spin-polarised): from 7 s (28 atoms, 72 k-points, light settings) to 91 s (14 atoms, 450 k-points) on 16 vCPUs, summing to 21 min.", "r²SCAN relaxation, 5 runs (14 atoms, spin-polarised): from 18 s (80 k-points, 2 steps) to 2.5 min (450 k-points, 9 steps) on 16 vCPUs (Intel Xeon), summing to 4.8 min.", "r²SCAN single point with band energies, 2 runs (14 atoms, 450 k-points, spin-polarised): 31 s (bands at 20 k-points) and 47 s (bands at 301 k-points) on 16 vCPUs (Intel Xeon).", "Together these used 7.2 vCPU-hours."]}}